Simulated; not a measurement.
{"material": "amorphous Mg₂Sc₂O₅ on 4H-SiC", "family": "amorphous insulators on GaN and silicon carbide", "design": {"channel": "4H-SiC", "host": "Mg", "guest": "Sc", "share": 0.5, "nitrogen": 0}, "what": "one periodic stack of amorphous Mg₂Sc₂O₅ and 4H-SiC(0001), with two interfaces", "formula": "Mg24Sc24C120H24O72Si120", "method": "Quenched from the melt with the learned potential PET-MAD, and partly relaxed in r²SCAN with the channel's inner planes held. The barriers use this stack's line-up, HSE06 edges for the channel, and dielectric-dependent PBE0 edges for the vibrating glass. The channel is two mirrored halves, whose backs are capped with hydrogen and face each other across a gap.", "check_against_measurements": {"summary": "Barriers for holes were compared with 18 photoemission values from three groups, mostly of simple oxides on GaN. A change of insulator within one group's values was 0.63 eV off, against 1.03 eV for predicting no change, but among the metal oxides alone it was hardly better than predicting no change. Barriers for electrons failed the same check (1.6 eV off, no better than no change), and oxynitrides, the interface's own dipole and the other properties are unchecked.", "properties": {"barrier for holes": {"bar": "missed, with an error in a change of 0.63 eV, where 0.5 was allowed and predicting no change gives 1.03", "least_change_taken_as_resolved": "0.65 eV"}}, "failed": {"barrier for electrons": "an error in a change of 1.63 eV, against a bar of 0.50 and 1.60 for predicting no change"}}, "known_limit": "Against 12 measured cases on GaN and SiC, ten of this method's conduction edges were within about 0.8 eV, as often high as low. MgO's was about 3 eV too low, and that of an oxide of Al and Ti 1.5 eV too high. So a change in the barrier for electrons between insulators was no better than predicting none.", "caveats": ["By our own rule, a cell is partly crystallised if its cations' strongest Bragg peak is over half a perfect crystal's. Glassy ones have 0.15 to 0.4 of it, and some lie between.", "The hybrid's gaps of these glasses can miss those of real films by about 2 eV either way. Silica's is 9.9 eV against a measured 8.9 (Afanas'ev and Stesmans, 2000), and MgO's barriers on GaN are 2.3 eV for holes and 0.1 for electrons, against a measured 1.2 and 2.8 (Supardan and colleagues, 2019)."], "quench_ps": 14.1, "partly_crystallised": false, "strongest_bragg_peak_of_the_cations": 0.372, "barriers_ev": {"electrons": 0.599, "holes": 2.034}, "r2scan_gap_at_one_k_point_ev": 2.843, "largest_force_left_ev_angstrom": 0.031, "structure_from_learned_potential": {"lattice_angstrom": [[9.228, 5.328, 0.0], [-9.228, 5.328, 0.0], [0.0, 0.0, 45.345]], "sites_fractional": [["Si", 0.9984, 0.4963, 0.6038], ["Si", 0.1656, 0.8315, 0.6036], ["Si", 0.9997, 0.9996, 0.6037], ["Si", 0.1659, 0.3326, 0.6048], ["Si", 0.3328, 0.6651, 0.605], ["Si", 0.3317, 0.165, 0.604], ["Si", 0.4993, 0.4998, 0.6044], ["Si", 0.6645, 0.8313, 0.6042], ["Si", 0.4984, 0.9991, 0.6051], ["Si", 0.6653, 0.3293, 0.6045], ["Si", 0.8311, 0.6652, 0.6039], ["Si", 0.8324, 0.1649, 0.6041], ["C", 0.1665, 0.6651, 0.5906], ["C", 0.3328, 0.9991, 0.5907], ["C", 0.1667, 0.1669, 0.5905], ["C", 0.3325, 0.4992, 0.591], ["C", 0.4982, 0.8325, 0.5911], ["C", 0.499, 0.3325, 0.5909], ["C", 0.6646, 0.6654, 0.5903], ["C", 0.8316, 0.9977, 0.5905], ["C", 0.665, 0.1636, 0.5905], ["C", 0.8316, 0.4977, 0.5909], ["C", 0.9995, 0.8322, 0.5903], ["C", 0.9995, 0.3307, 0.5902], ["Si", 0.1668, 0.6664, 0.5489], ["Si", 0.3334, 0.0, 0.5488], ["Si", 0.1667, 0.167, 0.5488], ["Si", 0.333, 0.4999, 0.549], ["Si", 0.4996, 0.8333, 0.5491], ["Si", 0.4998, 0.3333, 0.549], ["Si", 0.6661, 0.6665, 0.5487], ["Si", 0.8328, 0.9995, 0.5488], ["Si", 0.6662, 0.166, 0.5489], ["Si", 0.8329, 0.4994, 0.549], ["Si", 0.9999, 0.8331, 0.5487], ["Si", 0.9999, 0.3328, 0.5488], ["C", 0.1667, 0.5, 0.5351], ["C", 0.3333, 0.8333, 0.5351], ["C", 0.1667, 1.0, 0.5351], ["C", 0.3333, 0.3333, 0.5351], ["C", 0.5, 0.6667, 0.5351], ["C", 0.5, 0.1667, 0.5351], ["C", 0.6667, 0.5, 0.5351], ["C", 0.8333, 0.8333, 0.5351], ["C", 0.6667, 1.0, 0.5351], ["C", 0.8333, 0.3333, 0.5351], ["C", 0.0, 0.6667, 0.5351], ["C", 0.0, 0.1667, 0.5351], ["Si", 0.1667, 0.5, 0.4933], ["Si", 0.3333, 0.8333, 0.4933], ["Si", 0.1667, 1.0, 0.4933], ["Si", 0.3333, 0.3333, 0.4933], ["Si", 0.5, 0.6667, 0.4933], ["Si", 0.5, 0.1667, 0.4933], ["Si", 0.6667, 0.5, 0.4933], ["Si", 0.8333, 0.8333, 0.4933], ["Si", 0.6667, 1.0, 0.4933], ["Si", 0.8333, 0.3333, 0.4933], ["Si", 0.0, 0.6667, 0.4933], ["Si", 0.0, 0.1667, 0.4933], ["C", 0.1667, 0.6667, 0.4794], ["C", 0.3333, 0.0, 0.4794], ["C", 0.1667, 0.1667, 0.4794], ["C", 0.3333, 0.5, 0.4794], ["C", 0.5, 0.8333, 0.4794], ["C", 0.5, 0.3333, 0.4794], ["C", 0.6667, 0.6667, 0.4794], ["C", 0.8333, 0.0, 0.4794], ["C", 0.6667, 0.1667, 0.4794], ["C", 0.8333, 0.5, 0.4794], ["C", 0.0, 0.8333, 0.4794], ["C", 0.0, 0.3333, 0.4794], ["Si", 0.1667, 0.6667, 0.4378], ["Si", 0.3333, 0.0, 0.4378], ["Si", 0.1667, 0.1667, 0.4378], ["Si", 0.3333, 0.5, 0.4378], ["Si", 0.5, 0.8333, 0.4378], ["Si", 0.5, 0.3333, 0.4378], ["Si", 0.6667, 0.6667, 0.4378], ["Si", 0.8333, 0.0, 0.4378], ["Si", 0.6667, 0.1667, 0.4378], ["Si", 0.8333, 0.5, 0.4378], ["Si", 0.0, 0.8333, 0.4378], ["Si", 0.0, 0.3333, 0.4378], ["C", 1.0, 0.5, 0.424], ["C", 0.1667, 0.8333, 0.424], ["C", 0.0, 0.0, 0.424], ["C", 0.1667, 0.3333, 0.424], ["C", 0.3333, 0.6667, 0.424], ["C", 0.3333, 0.1667, 0.424], ["C", 0.5, 0.5, 0.424], ["C", 0.6667, 0.8333, 0.424], ["C", 0.5, 1.0, 0.424], ["C", 0.6667, 0.3333, 0.424], ["C", 0.8333, 0.6667, 0.424], ["C", 0.8333, 0.1667, 0.424], ["Si", 1.0, 0.5, 0.3822], ["Si", 0.1667, 0.8333, 0.3822], ["Si", 0.0, 0.0, 0.3822], ["Si", 0.1667, 0.3333, 0.3822], ["Si", 0.3333, 0.6667, 0.3822], ["Si", 0.3333, 0.1667, 0.3822], ["Si", 0.5, 0.5, 0.3822], ["Si", 0.6667, 0.8333, 0.3822], ["Si", 0.5, 1.0, 0.3822], ["Si", 0.6667, 0.3333, 0.3822], ["Si", 0.8333, 0.6667, 0.3822], ["Si", 0.8333, 0.1667, 0.3822], ["C", 0.1667, 0.6667, 0.3683], ["C", 0.3333, 0.0, 0.3683], ["C", 0.1667, 0.1667, 0.3683], ["C", 0.3333, 0.5, 0.3683], ["C", 0.5, 0.8333, 0.3683], ["C", 0.5, 0.3333, 0.3683], ["C", 0.6667, 0.6667, 0.3683], ["C", 0.8333, 0.0, 0.3683], ["C", 0.6667, 0.1667, 0.3683], ["C", 0.8333, 0.5, 0.3683], ["C", 0.0, 0.8333, 0.3683], ["C", 0.0, 0.3333, 0.3683], ["H", 0.1667, 0.6667, 0.3447], ["H", 0.3333, 0.0, 0.3447], ["H", 0.1667, 0.1667, 0.3447], ["H", 0.3333, 0.5, 0.3447], ["H", 0.5, 0.8333, 0.3447], ["H", 0.5, 0.3333, 0.3447], ["H", 0.6667, 0.6667, 0.3447], ["H", 0.8333, 0.0, 0.3447], ["H", 0.6667, 0.1667, 0.3447], ["H", 0.8333, 0.5, 0.3447], ["H", 0.0, 0.8333, 0.3447], ["H", 0.0, 0.3333, 0.3447], ["Si", 0.0074, 0.5111, 0.0001], ["Si", 0.1761, 0.8419, 0.9999], ["Si", 0.0018, 0.0046, 0.0001], ["Si", 0.1728, 0.3401, 0.998], ["Si", 0.3404, 0.675, 0.9986], ["Si", 0.3365, 0.1718, 0.9999], ["Si", 0.5037, 0.5061, 0.9985], ["Si", 0.6714, 0.841, 0.0007], ["Si", 0.5058, 0.0055, 0.0011], ["Si", 0.673, 0.3408, 0.0], ["Si", 0.8369, 0.6719, 0.0004], ["Si", 0.8392, 0.1746, 0.9996], ["C", 0.1741, 0.6748, 0.0136], ["C", 0.3387, 0.0073, 0.0142], ["C", 0.1704, 0.1724, 0.013], ["C", 0.3378, 0.5056, 0.0125], ["C", 0.504, 0.8384, 0.0144], ["C", 0.5035, 0.3392, 0.0129], ["C", 0.6693, 0.6708, 0.0134], ["C", 0.8374, 0.0069, 0.0142], ["C", 0.672, 0.1734, 0.0137], ["C", 0.838, 0.5057, 0.014], ["C", 0.0054, 0.8381, 0.0134], ["C", 0.0066, 0.3413, 0.0129], ["Si", 0.1682, 0.6681, 0.0554], ["Si", 0.3339, 0.0011, 0.0557], ["Si", 0.1673, 0.1679, 0.0552], ["Si", 0.334, 0.5009, 0.0548], ["Si", 0.5003, 0.8339, 0.0557], ["Si", 0.5003, 0.3344, 0.0552], ["Si", 0.6666, 0.6669, 0.0553], ["Si", 0.8339, 0.0013, 0.0556], ["Si", 0.6678, 0.1678, 0.0555], ["Si", 0.834, 0.5008, 0.0556], ["Si", 0.0009, 0.8339, 0.0554], ["Si", 0.0014, 0.3347, 0.055], ["C", 0.1667, 0.5, 0.0693], ["C", 0.3333, 0.8333, 0.0693], ["C", 0.1667, 1.0, 0.0693], ["C", 0.3333, 0.3333, 0.0693], ["C", 0.5, 0.6667, 0.0693], ["C", 0.5, 0.1667, 0.0693], ["C", 0.6667, 0.5, 0.0693], ["C", 0.8333, 0.8333, 0.0693], ["C", 0.6667, 1.0, 0.0693], ["C", 0.8333, 0.3333, 0.0693], ["C", 0.0, 0.6667, 0.0693], ["C", 0.0, 0.1667, 0.0693], ["Si", 0.1667, 0.5, 0.1111], ["Si", 0.3333, 0.8333, 0.1111], ["Si", 0.1667, 1.0, 0.1111], ["Si", 0.3333, 0.3333, 0.1111], ["Si", 0.5, 0.6667, 0.1111], ["Si", 0.5, 0.1667, 0.1111], ["Si", 0.6667, 0.5, 0.1111], ["Si", 0.8333, 0.8333, 0.1111], ["Si", 0.6667, 1.0, 0.1111], ["Si", 0.8333, 0.3333, 0.1111], ["Si", 0.0, 0.6667, 0.1111], ["Si", 0.0, 0.1667, 0.1111], ["C", 0.1667, 0.6667, 0.125], ["C", 0.3333, 0.0, 0.125], ["C", 0.1667, 0.1667, 0.125], ["C", 0.3333, 0.5, 0.125], ["C", 0.5, 0.8333, 0.125], ["C", 0.5, 0.3333, 0.125], ["C", 0.6667, 0.6667, 0.125], ["C", 0.8333, 0.0, 0.125], ["C", 0.6667, 0.1667, 0.125], ["C", 0.8333, 0.5, 0.125], ["C", 0.0, 0.8333, 0.125], ["C", 0.0, 0.3333, 0.125], ["Si", 0.1667, 0.6667, 0.1666], ["Si", 0.3333, 0.0, 0.1666], ["Si", 0.1667, 0.1667, 0.1666], ["Si", 0.3333, 0.5, 0.1666], ["Si", 0.5, 0.8333, 0.1666], ["Si", 0.5, 0.3333, 0.1666], ["Si", 0.6667, 0.6667, 0.1666], ["Si", 0.8333, 0.0, 0.1666], ["Si", 0.6667, 0.1667, 0.1666], ["Si", 0.8333, 0.5, 0.1666], ["Si", 0.0, 0.8333, 0.1666], ["Si", 0.0, 0.3333, 0.1666], ["C", 1.0, 0.5, 0.1803], ["C", 0.1667, 0.8333, 0.1803], ["C", 0.0, 0.0, 0.1803], ["C", 0.1667, 0.3333, 0.1803], ["C", 0.3333, 0.6667, 0.1803], ["C", 0.3333, 0.1667, 0.1803], ["C", 0.5, 0.5, 0.1803], ["C", 0.6667, 0.8333, 0.1803], ["C", 0.5, 1.0, 0.1803], ["C", 0.6667, 0.3333, 0.1803], ["C", 0.8333, 0.6667, 0.1803], ["C", 0.8333, 0.1667, 0.1803], ["Si", 1.0, 0.5, 0.2221], ["Si", 0.1667, 0.8333, 0.2221], ["Si", 0.0, 0.0, 0.2221], ["Si", 0.1667, 0.3333, 0.2221], ["Si", 0.3333, 0.6667, 0.2221], ["Si", 0.3333, 0.1667, 0.2221], ["Si", 0.5, 0.5, 0.2221], ["Si", 0.6667, 0.8333, 0.2221], ["Si", 0.5, 1.0, 0.2221], ["Si", 0.6667, 0.3333, 0.2221], ["Si", 0.8333, 0.6667, 0.2221], ["Si", 0.8333, 0.1667, 0.2221], ["C", 0.1667, 0.6667, 0.236], ["C", 0.3333, 0.0, 0.236], ["C", 0.1667, 0.1667, 0.236], ["C", 0.3333, 0.5, 0.236], ["C", 0.5, 0.8333, 0.236], ["C", 0.5, 0.3333, 0.236], ["C", 0.6667, 0.6667, 0.236], ["C", 0.8333, 0.0, 0.236], ["C", 0.6667, 0.1667, 0.236], ["C", 0.8333, 0.5, 0.236], ["C", 0.0, 0.8333, 0.236], ["C", 0.0, 0.3333, 0.236], ["H", 0.1667, 0.6667, 0.2596], ["H", 0.3333, 0.0, 0.2596], ["H", 0.1667, 0.1667, 0.2596], ["H", 0.3333, 0.5, 0.2596], ["H", 0.5, 0.8333, 0.2596], ["H", 0.5, 0.3333, 0.2596], ["H", 0.6667, 0.6667, 0.2596], ["H", 0.8333, 0.0, 0.2596], ["H", 0.6667, 0.1667, 0.2596], ["H", 0.8333, 0.5, 0.2596], ["H", 0.0, 0.8333, 0.2596], ["H", 0.0, 0.3333, 0.2596], ["O", 0.9761, 0.9109, 0.8566], ["Sc", 0.1636, 0.1748, 0.6708], ["Sc", 0.0118, 0.7958, 0.8284], ["Sc", 0.5922, 0.9533, 0.8108], ["Mg", 0.9946, 0.8221, 0.6627], ["O", 0.4928, 0.9977, 0.6419], ["O", 0.8011, 0.0611, 0.8074], ["O", 0.3574, 0.1862, 0.8518], ["Sc", 0.7312, 0.506, 0.836], ["O", 0.0034, 0.0083, 0.7947], ["O", 0.1679, 0.3341, 0.6413], ["Mg", 0.0229, 0.1995, 0.8935], ["O", 0.6763, 0.6784, 0.9101], ["O", 0.0599, 0.8579, 0.9117], ["Sc", 0.1579, 0.7456, 0.7283], ["Mg", 0.3307, 0.4992, 0.671], ["Mg", 0.519, 0.2065, 0.8771], ["O", 0.6593, 0.4951, 0.6904], ["O", 0.8487, 0.1815, 0.9635], ["Sc", 0.6805, 0.5128, 0.9332], ["O", 0.6709, 0.0033, 0.6893], ["O", 0.6747, 0.8482, 0.965], ["O", 0.4617, 0.0407, 0.9058], ["O", 0.3568, 0.4681, 0.8924], ["O", 0.3183, 0.8237, 0.6914], ["Mg", 0.9496, 0.0549, 0.8336], ["O", 0.8605, 0.7588, 0.7469], ["O", 0.3566, 0.6897, 0.9627], ["O", 0.5285, 0.0683, 0.778], ["O", 0.1531, 0.488, 0.6916], ["O", 0.8758, 0.2649, 0.7528], ["Sc", 0.7097, 0.2639, 0.7706], ["O", 0.8427, 0.8392, 0.6864], ["Mg", 0.9592, 0.1622, 0.7744], ["O", 0.5207, 0.0468, 0.8415], ["O", 0.8365, 0.3095, 0.6937], ["O", 0.861, 0.5451, 0.9133], ["O", 0.194, 0.9361, 0.7422], ["Sc", 0.3314, 0.3466, 0.9292], ["Sc", 0.468, 0.6835, 0.7417], ["Mg", 0.8319, 0.0086, 0.9445], ["O", 0.1853, 0.1673, 0.9107], ["Sc", 0.5063, 0.3299, 0.6663], ["Mg", 0.1662, 0.0593, 0.8742], ["Mg", 0.5291, 0.698, 0.9414], ["O", 0.2698, 0.6476, 0.7445], ["Sc", 0.6744, 0.6662, 0.6697], ["O", 0.1072, 0.2099, 0.8547], ["O", 0.9956, 0.0023, 0.9643], ["Sc", 0.1485, 0.6456, 0.6665], ["O", 0.8606, 0.0123, 0.903], ["O", 0.9932, 0.3577, 0.9028], ["Sc", 0.8045, 0.8586, 0.778], ["Sc", 0.4016, 0.0982, 0.815], ["O", 0.6596, 0.8296, 0.6408], ["O", 0.3307, 0.4507, 0.814], ["O", 0.9465, 0.6104, 0.8493], ["Mg", 0.4043, 0.0934, 0.7425], ["O", 0.5007, 0.5016, 0.641], ["O", 0.8219, 0.6975, 0.8046], ["O", 0.0143, 0.6781, 0.6922], ["Sc", 0.3226, 0.9962, 0.6715], ["Mg", 0.3191, 0.3586, 0.7769], ["Sc", 0.089, 0.4372, 0.7371], ["Mg", 0.5104, 0.925, 0.8762], ["Sc", 0.3194, 0.3599, 0.8517], ["O", 0.989, 0.1498, 0.6907], ["O", 0.4764, 0.1598, 0.6963], ["O", 0.7446, 0.4119, 0.7996], ["O", 0.6536, 0.3123, 0.6403], ["O", 0.5039, 0.0095, 0.9651], ["O", 0.836, 0.6654, 0.964], ["Sc", 0.9048, 0.4538, 0.8809], ["Mg", 0.5079, 0.6369, 0.8152], ["O", 0.0046, 0.4904, 0.6395], ["O", 0.5029, 0.672, 0.6943], ["O", 0.71, 0.3512, 0.8642], ["O", 0.1649, 0.8292, 0.6402], ["O", 0.8322, 0.1641, 0.6402], ["Sc", 0.9713, 0.9325, 0.7198], ["Mg", 0.0069, 0.3596, 0.9452], ["O", 0.5052, 0.5106, 0.9611], ["O", 0.2115, 0.9214, 0.8117], ["O", 0.5811, 0.785, 0.7818], ["O", 0.1415, 0.3104, 0.7575], ["Mg", 0.8327, 0.482, 0.7062], ["O", 0.4758, 0.7818, 0.907], ["Sc", 0.5032, 0.8385, 0.6716], ["O", 0.9846, 0.5663, 0.7465], ["Mg", 0.8328, 0.9992, 0.6636], ["O", 0.5403, 0.7971, 0.8446], ["O", 0.569, 0.5452, 0.8469], ["O", 0.6808, 0.396, 0.7427], ["Mg", 0.6759, 0.1733, 0.668], ["O", 0.4705, 0.5129, 0.7527], ["Mg", 0.1513, 0.0157, 0.9406], ["Sc", 0.008, 0.6948, 0.9399], ["Sc", 0.5293, 0.6585, 0.8799], ["O", 0.3358, 0.1692, 0.9627], ["O", 0.3347, 0.6642, 0.6417], ["Mg", 0.9896, 0.3276, 0.6667], ["O", 0.828, 0.6734, 0.6396], ["O", 0.0018, 0.0035, 0.6396], ["O", 0.3488, 0.3378, 0.6907], ["O", 0.1886, 0.8522, 0.9631], ["Mg", 0.1669, 0.0114, 0.7785], ["Mg", 0.5229, 0.4192, 0.7238], ["Mg", 0.8272, 0.1385, 0.7169], ["O", 0.8607, 0.0036, 0.744], ["Mg", 0.3885, 0.8557, 0.9366], ["O", 0.1448, 0.992, 0.6875], ["Mg", 0.877, 0.8416, 0.896], ["Sc", 0.824, 0.5762, 0.7675], ["O", 0.1774, 0.3458, 0.9613], ["Sc", 0.5111, 0.1735, 0.9412], ["O", 0.6702, 0.3456, 0.9636], ["O", 0.3554, 0.1907, 0.7766], ["O", 0.3303, 0.1624, 0.6409], ["O", 0.5134, 0.3289, 0.9144], ["O", 0.0156, 0.5262, 0.9641]]}, "structure_after_r2scan": {"lattice_angstrom": [[9.228, 5.328, 0.0], [-9.228, 5.328, 0.0], [0.0, 0.0, 45.345]], "sites_fractional": [["Si", 0.9956, 0.4937, 0.604], ["Si", 0.1633, 0.8289, 0.6038], ["Si", 0.9974, 0.9972, 0.6038], ["Si", 0.1637, 0.3304, 0.6049], ["Si", 0.3305, 0.6627, 0.605], ["Si", 0.3289, 0.1619, 0.6042], ["Si", 0.4972, 0.4973, 0.6044], ["Si", 0.6623, 0.8287, 0.6044], ["Si", 0.4964, 0.9968, 0.6053], ["Si", 0.6635, 0.3269, 0.6047], ["Si", 0.8288, 0.6625, 0.6041], ["Si", 0.8302, 0.1626, 0.6041], ["C", 0.1643, 0.6628, 0.5908], ["C", 0.3308, 0.9967, 0.5909], ["C", 0.1646, 0.1647, 0.5906], ["C", 0.3307, 0.4972, 0.5911], ["C", 0.4964, 0.8305, 0.5913], ["C", 0.4971, 0.3299, 0.5911], ["C", 0.6628, 0.6633, 0.5904], ["C", 0.8297, 0.9956, 0.5906], ["C", 0.6632, 0.1616, 0.5906], ["C", 0.8295, 0.4956, 0.5909], ["C", 0.9975, 0.83, 0.5904], ["C", 0.9975, 0.3288, 0.5903], ["Si", 0.1664, 0.6659, 0.549], ["Si", 0.3331, 0.9995, 0.549], ["Si", 0.1664, 0.1666, 0.5489], ["Si", 0.3328, 0.4996, 0.5491], ["Si", 0.4993, 0.833, 0.5492], ["Si", 0.4995, 0.3328, 0.5491], ["Si", 0.6659, 0.6661, 0.5488], ["Si", 0.8325, 0.9991, 0.5489], ["Si", 0.6659, 0.1655, 0.549], ["Si", 0.8325, 0.499, 0.5491], ["Si", 0.9996, 0.8327, 0.5488], ["Si", 0.9996, 0.3324, 0.5489], ["C", 0.1667, 0.5, 0.5351], ["C", 0.3333, 0.8333, 0.5351], ["C", 0.1667, 1.0, 0.5351], ["C", 0.3333, 0.3333, 0.5351], ["C", 0.5, 0.6667, 0.5351], ["C", 0.5, 0.1667, 0.5351], ["C", 0.6667, 0.5, 0.5351], ["C", 0.8333, 0.8333, 0.5351], ["C", 0.6667, 1.0, 0.5351], ["C", 0.8333, 0.3333, 0.5351], ["C", 0.0, 0.6667, 0.5351], ["C", 0.0, 0.1667, 0.5351], ["Si", 0.1667, 0.5, 0.4933], ["Si", 0.3333, 0.8333, 0.4933], ["Si", 0.1667, 1.0, 0.4933], ["Si", 0.3333, 0.3333, 0.4933], ["Si", 0.5, 0.6667, 0.4933], ["Si", 0.5, 0.1667, 0.4933], ["Si", 0.6667, 0.5, 0.4933], ["Si", 0.8333, 0.8333, 0.4933], ["Si", 0.6667, 1.0, 0.4933], ["Si", 0.8333, 0.3333, 0.4933], ["Si", 0.0, 0.6667, 0.4933], ["Si", 0.0, 0.1667, 0.4933], ["C", 0.1667, 0.6667, 0.4794], ["C", 0.3333, 0.0, 0.4794], ["C", 0.1667, 0.1667, 0.4794], ["C", 0.3333, 0.5, 0.4794], ["C", 0.5, 0.8333, 0.4794], ["C", 0.5, 0.3333, 0.4794], ["C", 0.6667, 0.6667, 0.4794], ["C", 0.8333, 0.0, 0.4794], ["C", 0.6667, 0.1667, 0.4794], ["C", 0.8333, 0.5, 0.4794], ["C", 0.0, 0.8333, 0.4794], ["C", 0.0, 0.3333, 0.4794], ["Si", 0.1667, 0.6667, 0.4378], ["Si", 0.3333, 0.0, 0.4378], ["Si", 0.1667, 0.1667, 0.4378], ["Si", 0.3333, 0.5, 0.4378], ["Si", 0.5, 0.8333, 0.4378], ["Si", 0.5, 0.3333, 0.4378], ["Si", 0.6667, 0.6667, 0.4378], ["Si", 0.8333, 0.0, 0.4378], ["Si", 0.6667, 0.1667, 0.4378], ["Si", 0.8333, 0.5, 0.4378], ["Si", 0.0, 0.8333, 0.4378], ["Si", 0.0, 0.3333, 0.4378], ["C", 1.0, 0.5, 0.424], ["C", 0.1667, 0.8333, 0.424], ["C", 0.0, 0.0, 0.424], ["C", 0.1667, 0.3333, 0.424], ["C", 0.3333, 0.6667, 0.424], ["C", 0.3333, 0.1667, 0.424], ["C", 0.5, 0.5, 0.424], ["C", 0.6667, 0.8333, 0.424], ["C", 0.5, 1.0, 0.424], ["C", 0.6667, 0.3333, 0.424], ["C", 0.8333, 0.6667, 0.424], ["C", 0.8333, 0.1667, 0.424], ["Si", 1.0, 0.5, 0.3822], ["Si", 0.1667, 0.8333, 0.3822], ["Si", 0.0, 0.0, 0.3822], ["Si", 0.1667, 0.3333, 0.3822], ["Si", 0.3333, 0.6667, 0.3822], ["Si", 0.3333, 0.1667, 0.3822], ["Si", 0.5, 0.5, 0.3822], ["Si", 0.6667, 0.8333, 0.3822], ["Si", 0.5, 1.0, 0.3822], ["Si", 0.6667, 0.3333, 0.3822], ["Si", 0.8333, 0.6667, 0.3822], ["Si", 0.8333, 0.1667, 0.3822], ["C", 0.1667, 0.6667, 0.3683], ["C", 0.3333, 0.0, 0.3683], ["C", 0.1667, 0.1667, 0.3683], ["C", 0.3333, 0.5, 0.3683], ["C", 0.5, 0.8333, 0.3683], ["C", 0.5, 0.3333, 0.3683], ["C", 0.6667, 0.6667, 0.3683], ["C", 0.8333, 0.0, 0.3683], ["C", 0.6667, 0.1667, 0.3683], ["C", 0.8333, 0.5, 0.3683], ["C", 0.0, 0.8333, 0.3683], ["C", 0.0, 0.3333, 0.3683], ["H", 0.1667, 0.6667, 0.3447], ["H", 0.3333, 0.0, 0.3447], ["H", 0.1667, 0.1667, 0.3447], ["H", 0.3333, 0.5, 0.3447], ["H", 0.5, 0.8333, 0.3447], ["H", 0.5, 0.3333, 0.3447], ["H", 0.6667, 0.6667, 0.3447], ["H", 0.8333, 0.0, 0.3447], ["H", 0.6667, 0.1667, 0.3447], ["H", 0.8333, 0.5, 0.3447], ["H", 0.0, 0.8333, 0.3447], ["H", 0.0, 0.3333, 0.3447], ["Si", 0.0051, 0.5079, 0.0002], ["Si", 0.1728, 0.8384, 0.0], ["Si", 0.9992, 0.0016, 0.0002], ["Si", 0.1707, 0.3372, 0.9983], ["Si", 0.3381, 0.672, 0.9989], ["Si", 0.3341, 0.1684, 0.0001], ["Si", 0.5012, 0.5026, 0.9988], ["Si", 0.6688, 0.8379, 0.0007], ["Si", 0.5033, 0.002, 0.0013], ["Si", 0.6702, 0.3373, 0.0002], ["Si", 0.8347, 0.6691, 0.0002], ["Si", 0.8367, 0.1716, 0.9997], ["C", 0.1718, 0.6719, 0.0137], ["C", 0.3363, 0.004, 0.0142], ["C", 0.1683, 0.1695, 0.0131], ["C", 0.3359, 0.5031, 0.0127], ["C", 0.5022, 0.8358, 0.0146], ["C", 0.5013, 0.3362, 0.0131], ["C", 0.6676, 0.6684, 0.0133], ["C", 0.835, 0.004, 0.0142], ["C", 0.6698, 0.1706, 0.0138], ["C", 0.8358, 0.5031, 0.0139], ["C", 0.0028, 0.8354, 0.0135], ["C", 0.0044, 0.3387, 0.013], ["Si", 0.1678, 0.6676, 0.0553], ["Si", 0.3334, 0.0005, 0.0557], ["Si", 0.1669, 0.1674, 0.0551], ["Si", 0.3337, 0.5004, 0.0549], ["Si", 0.5001, 0.8334, 0.0557], ["Si", 0.4999, 0.3339, 0.0552], ["Si", 0.6664, 0.6665, 0.0552], ["Si", 0.8334, 0.0008, 0.0555], ["Si", 0.6674, 0.1673, 0.0555], ["Si", 0.8337, 0.5003, 0.0555], ["Si", 0.0004, 0.8334, 0.0553], ["Si", 0.001, 0.3342, 0.055], ["C", 0.1667, 0.5, 0.0693], ["C", 0.3333, 0.8333, 0.0693], ["C", 0.1667, 1.0, 0.0693], ["C", 0.3333, 0.3333, 0.0693], ["C", 0.5, 0.6667, 0.0693], ["C", 0.5, 0.1667, 0.0693], ["C", 0.6667, 0.5, 0.0693], ["C", 0.8333, 0.8333, 0.0693], ["C", 0.6667, 1.0, 0.0693], ["C", 0.8333, 0.3333, 0.0693], ["C", 0.0, 0.6667, 0.0693], ["C", 0.0, 0.1667, 0.0693], ["Si", 0.1667, 0.5, 0.1111], ["Si", 0.3333, 0.8333, 0.1111], ["Si", 0.1667, 1.0, 0.1111], ["Si", 0.3333, 0.3333, 0.1111], ["Si", 0.5, 0.6667, 0.1111], ["Si", 0.5, 0.1667, 0.1111], ["Si", 0.6667, 0.5, 0.1111], ["Si", 0.8333, 0.8333, 0.1111], ["Si", 0.6667, 1.0, 0.1111], ["Si", 0.8333, 0.3333, 0.1111], ["Si", 0.0, 0.6667, 0.1111], ["Si", 0.0, 0.1667, 0.1111], ["C", 0.1667, 0.6667, 0.125], ["C", 0.3333, 0.0, 0.125], ["C", 0.1667, 0.1667, 0.125], ["C", 0.3333, 0.5, 0.125], ["C", 0.5, 0.8333, 0.125], ["C", 0.5, 0.3333, 0.125], ["C", 0.6667, 0.6667, 0.125], ["C", 0.8333, 0.0, 0.125], ["C", 0.6667, 0.1667, 0.125], ["C", 0.8333, 0.5, 0.125], ["C", 0.0, 0.8333, 0.125], ["C", 0.0, 0.3333, 0.125], ["Si", 0.1667, 0.6667, 0.1666], ["Si", 0.3333, 0.0, 0.1666], ["Si", 0.1667, 0.1667, 0.1666], ["Si", 0.3333, 0.5, 0.1666], ["Si", 0.5, 0.8333, 0.1666], ["Si", 0.5, 0.3333, 0.1666], ["Si", 0.6667, 0.6667, 0.1666], ["Si", 0.8333, 0.0, 0.1666], ["Si", 0.6667, 0.1667, 0.1666], ["Si", 0.8333, 0.5, 0.1666], ["Si", 0.0, 0.8333, 0.1666], ["Si", 0.0, 0.3333, 0.1666], ["C", 1.0, 0.5, 0.1803], ["C", 0.1667, 0.8333, 0.1803], ["C", 0.0, 0.0, 0.1803], ["C", 0.1667, 0.3333, 0.1803], ["C", 0.3333, 0.6667, 0.1803], ["C", 0.3333, 0.1667, 0.1803], ["C", 0.5, 0.5, 0.1803], ["C", 0.6667, 0.8333, 0.1803], ["C", 0.5, 1.0, 0.1803], ["C", 0.6667, 0.3333, 0.1803], ["C", 0.8333, 0.6667, 0.1803], ["C", 0.8333, 0.1667, 0.1803], ["Si", 1.0, 0.5, 0.2221], ["Si", 0.1667, 0.8333, 0.2221], ["Si", 0.0, 0.0, 0.2221], ["Si", 0.1667, 0.3333, 0.2221], ["Si", 0.3333, 0.6667, 0.2221], ["Si", 0.3333, 0.1667, 0.2221], ["Si", 0.5, 0.5, 0.2221], ["Si", 0.6667, 0.8333, 0.2221], ["Si", 0.5, 1.0, 0.2221], ["Si", 0.6667, 0.3333, 0.2221], ["Si", 0.8333, 0.6667, 0.2221], ["Si", 0.8333, 0.1667, 0.2221], ["C", 0.1667, 0.6667, 0.236], ["C", 0.3333, 0.0, 0.236], ["C", 0.1667, 0.1667, 0.236], ["C", 0.3333, 0.5, 0.236], ["C", 0.5, 0.8333, 0.236], ["C", 0.5, 0.3333, 0.236], ["C", 0.6667, 0.6667, 0.236], ["C", 0.8333, 0.0, 0.236], ["C", 0.6667, 0.1667, 0.236], ["C", 0.8333, 0.5, 0.236], ["C", 0.0, 0.8333, 0.236], ["C", 0.0, 0.3333, 0.236], ["H", 0.1667, 0.6667, 0.2596], ["H", 0.3333, 0.0, 0.2596], ["H", 0.1667, 0.1667, 0.2596], ["H", 0.3333, 0.5, 0.2596], ["H", 0.5, 0.8333, 0.2596], ["H", 0.5, 0.3333, 0.2596], ["H", 0.6667, 0.6667, 0.2596], ["H", 0.8333, 0.0, 0.2596], ["H", 0.6667, 0.1667, 0.2596], ["H", 0.8333, 0.5, 0.2596], ["H", 0.0, 0.8333, 0.2596], ["H", 0.0, 0.3333, 0.2596], ["O", 0.9561, 0.8871, 0.8571], ["Sc", 0.1569, 0.1683, 0.6709], ["Sc", 0.9926, 0.7772, 0.8279], ["Sc", 0.5758, 0.9288, 0.8098], ["Mg", 0.9908, 0.8192, 0.6622], ["O", 0.4898, 0.9945, 0.6423], ["O", 0.7854, 0.0358, 0.807], ["O", 0.3439, 0.1651, 0.8525], ["Sc", 0.7164, 0.4834, 0.8359], ["O", 0.9853, 0.9759, 0.7961], ["O", 0.1644, 0.3306, 0.6414], ["Mg", 0.014, 0.1879, 0.8935], ["O", 0.6642, 0.6652, 0.9102], ["O", 0.0546, 0.8521, 0.9111], ["Sc", 0.1496, 0.7241, 0.7286], ["Mg", 0.3241, 0.4933, 0.6707], ["Mg", 0.5067, 0.1943, 0.878], ["O", 0.652, 0.4863, 0.6907], ["O", 0.8458, 0.1773, 0.9636], ["Sc", 0.6739, 0.5037, 0.9336], ["O", 0.6652, 0.9957, 0.6895], ["O", 0.6703, 0.8427, 0.9649], ["O", 0.4551, 0.0288, 0.9061], ["O", 0.3433, 0.451, 0.8922], ["O", 0.3131, 0.8178, 0.6922], ["Mg", 0.9319, 0.0319, 0.8341], ["O", 0.841, 0.7295, 0.7466], ["O", 0.3537, 0.685, 0.9631], ["O", 0.5118, 0.0437, 0.7776], ["O", 0.147, 0.4852, 0.6918], ["O", 0.8612, 0.2412, 0.7533], ["Sc", 0.6926, 0.2387, 0.77], ["O", 0.8375, 0.8319, 0.6865], ["Mg", 0.9458, 0.1393, 0.7745], ["O", 0.5084, 0.0247, 0.8409], ["O", 0.8324, 0.3016, 0.6944], ["O", 0.8544, 0.5371, 0.9131], ["O", 0.1745, 0.911, 0.7432], ["Sc", 0.3233, 0.3359, 0.9297], ["Sc", 0.4546, 0.6591, 0.7411], ["Mg", 0.8277, 0.0036, 0.9449], ["O", 0.1775, 0.1569, 0.911], ["Sc", 0.5004, 0.3249, 0.6655], ["Mg", 0.1485, 0.0344, 0.8757], ["Mg", 0.5246, 0.6904, 0.9416], ["O", 0.2571, 0.6237, 0.7453], ["Sc", 0.6691, 0.6589, 0.6698], ["O", 0.092, 0.1875, 0.8548], ["O", 0.9915, 0.9977, 0.9645], ["Sc", 0.1429, 0.6408, 0.6663], ["O", 0.8514, 0.0009, 0.9033], ["O", 0.9885, 0.3493, 0.903], ["Sc", 0.7894, 0.8338, 0.7774], ["Sc", 0.3883, 0.0777, 0.8157], ["O", 0.6562, 0.8248, 0.6411], ["O", 0.3198, 0.4291, 0.8141], ["O", 0.9311, 0.5916, 0.8488], ["Mg", 0.3867, 0.071, 0.7428], ["O", 0.4971, 0.497, 0.6411], ["O", 0.8002, 0.6707, 0.8045], ["O", 0.0085, 0.6731, 0.6927], ["Sc", 0.3179, 0.991, 0.6718], ["Mg", 0.3067, 0.3384, 0.7767], ["Sc", 0.0741, 0.4154, 0.7367], ["Mg", 0.4998, 0.9097, 0.8758], ["Sc", 0.3045, 0.3381, 0.8519], ["O", 0.9847, 0.1507, 0.6901], ["O", 0.4641, 0.155, 0.6977], ["O", 0.7262, 0.384, 0.7998], ["O", 0.6506, 0.3083, 0.6406], ["O", 0.5005, 0.0042, 0.9653], ["O", 0.8339, 0.661, 0.9637], ["Sc", 0.8946, 0.4406, 0.8809], ["Mg", 0.4974, 0.6141, 0.8151], ["O", 0.9992, 0.4862, 0.6397], ["O", 0.4961, 0.6644, 0.6943], ["O", 0.6991, 0.3324, 0.865], ["O", 0.1615, 0.8252, 0.6404], ["O", 0.8284, 0.1594, 0.6402], ["Sc", 0.9647, 0.9036, 0.7207], ["Mg", 0.004, 0.3545, 0.9453], ["O", 0.5016, 0.5041, 0.9614], ["O", 0.1975, 0.9011, 0.8131], ["O", 0.5671, 0.7616, 0.7812], ["O", 0.1275, 0.2908, 0.7582], ["Mg", 0.8256, 0.473, 0.706], ["O", 0.4647, 0.7676, 0.9067], ["Sc", 0.4979, 0.8318, 0.6716], ["O", 0.9721, 0.5452, 0.7461], ["Mg", 0.8291, 0.9935, 0.6636], ["O", 0.526, 0.775, 0.8441], ["O", 0.5548, 0.522, 0.8476], ["O", 0.6684, 0.375, 0.7427], ["Mg", 0.6753, 0.1679, 0.6676], ["O", 0.4586, 0.4892, 0.7522], ["Mg", 0.1458, 0.0068, 0.9411], ["Sc", 0.0035, 0.6862, 0.9396], ["Sc", 0.5156, 0.6397, 0.8797], ["O", 0.3323, 0.1637, 0.9628], ["O", 0.3302, 0.6608, 0.6419], ["Mg", 0.985, 0.3224, 0.6666], ["O", 0.8245, 0.6685, 0.6398], ["O", 0.998, 0.9987, 0.6398], ["O", 0.3419, 0.3321, 0.6902], ["O", 0.1803, 0.8464, 0.9632], ["Mg", 0.1534, 0.9902, 0.7796], ["Mg", 0.5094, 0.393, 0.7232], ["Mg", 0.8223, 0.1232, 0.7168], ["O", 0.8602, 0.9845, 0.7437], ["Mg", 0.3876, 0.8496, 0.9369], ["O", 0.14, 0.9855, 0.6882], ["Mg", 0.8637, 0.8273, 0.8968], ["Sc", 0.8075, 0.5492, 0.7676], ["O", 0.1741, 0.3408, 0.9617], ["Sc", 0.5071, 0.1663, 0.9414], ["O", 0.6647, 0.3388, 0.9638], ["O", 0.3407, 0.1686, 0.7771], ["O", 0.3252, 0.1564, 0.6411], ["O", 0.5063, 0.3193, 0.9146], ["O", 0.0123, 0.5213, 0.964]]}, "definitions": "The barrier for holes is the channel's valence edge less the insulator's, and that for electrons is the insulator's conduction edge less the channel's. By our own rule, the glass's valence edge passes over one filled level for every 20 anions, which in oxides usually puts it 0.2 to 0.7 eV under the highest, and with nitrogen can put it further. Its conduction edge passes over up to as many empty levels that are spread over fewer than ten atoms.", "run_times": ["r²SCAN and HSE06 on the channel's crystal (8 atoms): 8 s on 16 vCPUs (Intel Xeon).", "melt, quench and vibrations of the glass with PET-MAD, 6 runs (117 atoms): 1,901 to 2,045 s each on 4 vCPUs (AMD EPYC).", "r²SCAN relaxation of the glass in the DFT code, 6 runs (117 atoms): 92 to 457 s each on 16 vCPUs (AMD EPYC, Intel Xeon).", "levels of the glass in the DFT code, once with HSE06 and twice with dielectric-dependent PBE0, 6 runs (117 atoms): 309 to 605 s each on 16 vCPUs (AMD EPYC, Intel Xeon).", "melt and quench of the insulator on the channel with PET-MAD, 10 runs (288 atoms): 1,220 to 2,086 s each on 16 vCPUs (AMD EPYC, Intel Xeon).", "r²SCAN relaxation of the stack in the DFT code, 10 runs (384 atoms): 201 to 552 s each on 16 vCPUs (Intel Xeon)."]}